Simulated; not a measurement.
{"film": "amorphous Zr₂Al₂O₇", "guest": "Ti", "charge": "+1", "method": "Plane-wave PAW DFT in our DFT code, at Γ, in fixed periodic cells with one added atom of the guest. Many starts were proposed by a learned potential, and r²SCAN found every structure here, with a cutoff of 330 eV, coarse grids and a held total spin. Energies are single points at those structures, with a free spin and the program's search for lower electronic states, in r²SCAN, r²SCAN+rVV10 and PBEsol at 570 eV, and in HSE06 and DD-PBE0 at 510 eV. (The cutoffs are smooth, and the program's warnings quote their upper ends, 10% higher.) Another method may prefer another site, spin or path than r²SCAN's. DD-PBE0 is PBE0 with 1/ε∞ of exact exchange, here 0.26. A full shell with a wide gap was tested for a magnetic state only in r²SCAN. There is no spin–orbit coupling, and no thermal or zero-point term. A cell's highest filled and lowest empty Kohn–Sham levels are given where they lie at the guest, shifted for its images, which can put them outside the gap.", "cells": "The film is modelled by 6 periodic cells, with no surface, which were chosen from 8 for a low energy and a wide gap. First the learned potential PET-MAD-S 1.6 quenched them from the melt at a median rate of about 60 K/ps, with springs to keep hot anions from pairing. r²SCAN, in an earlier build of our DFT code, then aged each by keeping whichever of over 100 local disturbances lowered it, and r²SCAN+rVV10 relaxed it to zero stress. This record uses 2 of them.", "check_against_measurements": "This film and charge haven't been checked. In the method's main check, which it missed, singly charged ions' barriers in SiO₂ and As₂Se₃ were about a quarter too low. Six looser comparisons were from 56% too low to 31% too high, and four disputed or doubtful measurements were missed by factors of 2 to 9.", "known_errors": "Cells' barriers scatter by a median 21% of their mean. A missed chain leaves a barrier too high, and a missed site too low. Searched twice as hard from another seed, 11 barriers under 2.8 eV moved by a mean of 7% (37% at worst). Higher ones are usually too high: 11 moved by a mean of 12% (39% at worst), mostly downwards. The RPA, at r²SCAN's structures, differed from 113 full shells' barriers by a mean of 4%, and VASP's r²SCAN from 14 barriers by 1%. In cells four times as large, 9 barriers at charge +1 moved by a mean of 1.4%, and 3 other saddles weren't found again. Real films have rarer and deeper traps, and other defects, than a few small cells do.", "film_alone": {"atoms_in_a_cell": {"Al": 20, "O": 70, "Zr": 20}, "density_g_per_cm3": 4.74, "r²SCAN_permittivity_at_Γ_as_a_median_of_three_cells": {"static": 15.85, "optical": 3.91}, "gap_at_Γ_eV": {"r²SCAN": 4.27, "r²SCAN+rVV10": 4.26, "PBEsol": 3.74, "HSE06": 5.4, "DD-PBE0": 6.26}}, "definitions": "A cell's barrier is the highest top on the lowest chain of hops found that takes the guest from its lowest site to a site at least 10 Å away, and counts from the lowest site. The search, in r²SCAN, pulled the guest from the low sites in many directions, ran elastic bands between some of them, converged the saddles that mattered, and relaxed to both sides of each. The other methods were run only at the first site and r²SCAN's one or two highest tops, so they can miss their own highest. It's that atom's own barrier, with no field and no other defect. The charge is the whole cell's, and the barrier has no correction for its images. The film's strain energy is that of its atoms as they stand, with the guest taken away, over the untouched film. Its lasting change compares the last site with the first, each emptied and relaxed. Two of the film's atoms count as bonded up to 0.33 Å over their covalent radii's sum, unless both are Si, Ge, B or P and they share two or more N, O or C neighbours. A bond is listed as broken or made only if their distance also changes by over 0.5 Å, and a metal's contacts with metals, Si or Ge aren't listed.", "this_charge's_mean_energy_over_the_stablest_at_mid-gap_eV": {"HSE06": 3.06}, "mean_barrier_eV": {"r²SCAN": 3.12, "r²SCAN+rVV10": 3.15, "PBEsol": 3.07, "HSE06": 3.0, "DD-PBE0": 3.01}, "methods_spread_percent_of_r²SCAN's": 5, "methods_agree_on_the_cells'_order": true, "rates": {"about": "log₁₀ of the rate a second of such a move, from each method's mean barrier, with an assumed prefactor of 10¹³ a second, no field, and the film and the charge unchanged. An error of 0.2 eV is 1.5 powers of ten at 400 °C.", "100 °C": {"r²SCAN": -29.1, "r²SCAN+rVV10": -29.5, "PBEsol": -28.5, "HSE06": -27.5, "DD-PBE0": -27.7, "r²SCAN's_slowest_and_fastest_cells": [-36.1, -22.1]}, "400 °C": {"r²SCAN": -10.4, "r²SCAN+rVV10": -10.6, "PBEsol": -10.0, "HSE06": -9.5, "DD-PBE0": -9.5, "r²SCAN's_slowest_and_fastest_cells": [-14.2, -6.5]}}, "by_cell": {"cell 1": {"search": "5 paths that a learned potential proposed, 522 pulls and 36 bands met 189 sites and 37 converged saddles, in 17,046 force calls, of which the last 4,039 gained little or nothing.", "barrier_eV": {"r²SCAN": 2.6, "r²SCAN+rVV10": 2.66, "PBEsol": 2.5, "HSE06": 2.38, "DD-PBE0": 2.39}, "r²SCAN": {"lowest_site": {"film's_bonds_changed": {"broken": {"Zr–O": 3}, "made": {"Al–O": 1, "Zr–O": 2}}, "neighbours_Å": "O 1.92, O 2.06, O 2.12, O 2.13, O 2.15, O 2.21, Zr 2.65", "guest's_Bader_charge_e": 1.66, "cell's_moment_μB": 1.0, "guest's_Hirshfeld_moment_μB": 0.42, "highest_filled_level": {"over_the_film's_valence_edge_eV": 2.8, "share_on_the_guest": 0.38}, "film's_strain_energy_eV": 3.86, "atoms_within_3.6_Å_of_the_guest_xyz": "O 1.06 -1.59 0.14; O -0.16 1.17 -1.70; O -0.93 -1.27 -1.41; O -0.35 -0.22 2.09; O 0.87 1.88 0.58; O -1.70 1.37 0.35; Zr 2.02 1.22 -1.21; Al -1.41 0.10 -2.64; Zr 1.09 -1.87 -2.06; Al -3.06 0.06 0.19; Zr -0.61 2.99 -0.87; Al 1.00 -0.91 3.01; Zr -1.52 1.68 2.41; O 3.33 -0.29 -0.31; O -2.88 -1.78 0.37; Zr -1.81 -1.87 2.21; O 2.22 0.40 2.67; O -2.87 -0.02 2.08; O -3.16 0.17 -1.66; O 0.08 -0.54 -3.54"}, "highest_top": {"distance_from_the_lowest_site_Å": 4.1, "film's_bonds_changed_since_then": {"broken": {"Al–O": 2, "Zr–O": 5}, "made": {"Al–O": 1, "Zr–O": 7}}, "neighbours_Å": "O 1.92, O 2.07, O 2.10, O 2.10, Zr 2.60, Zr 2.71, O 2.80, O 2.86", "guest's_Bader_charge_e": 1.48, "cell's_moment_μB": 1.0, "guest's_Hirshfeld_moment_μB": 0.45, "highest_filled_level": {"over_the_film's_valence_edge_eV": 2.84, "share_on_the_guest": 0.5}, "film's_strain_energy_eV": 4.03, "atoms_within_3.6_Å_of_the_guest_xyz": "O 0.39 -1.04 1.57; O -1.32 -0.14 -1.59; O 1.10 0.80 -1.59; O -0.24 1.28 1.64; Zr 1.36 2.18 0.36; Zr -0.62 -2.17 -1.49; O -0.49 2.67 -0.68; Al -0.80 -0.20 2.70; O 1.46 -2.16 -1.16; O -2.78 0.03 0.70; Zr -0.55 1.82 -2.53; O 3.25 1.08 -0.23; O -2.17 -2.76 -0.28; Al 2.87 0.76 -1.92"}, "hops": [{"top_eV": 2.21, "neighbours_at_the_top_Å": "O 1.91, O 2.08, O 2.16, O 2.16, O 2.18, Zr 2.62, O 2.62", "next_site_eV": 1.87, "neighbours_there_Å": "O 1.99, O 1.99, O 2.06, O 2.14, O 2.16, O 2.35, Zr 2.65, Zr 2.68", "guest_moves_Å": 3.0, "film's_largest_move_Å": 0.8, "lesser_sites_passed": 4}, {"top_eV": 2.6, "neighbours_at_the_top_Å": "O 1.92, O 2.07, O 2.10, O 2.10, Zr 2.60, Zr 2.71, O 2.80, O 2.86", "next_site_eV": 1.52, "neighbours_there_Å": "O 1.94, O 1.97, O 2.01, O 2.12, O 2.32, O 2.43", "guest_moves_Å": 3.9, "film's_largest_move_Å": 1.7, "lesser_sites_passed": 6}, {"top_eV": 1.95, "neighbours_at_the_top_Å": "O 1.96, O 1.98, O 2.04, O 2.11, O 2.28, O 2.40", "next_site_eV": 1.29, "neighbours_there_Å": "O 1.98, O 2.02, O 2.08, O 2.14, O 2.19, O 2.39", "guest_moves_Å": 0.2, "film's_largest_move_Å": 1.1, "lesser_sites_passed": 1}, {"top_eV": 1.73, "neighbours_at_the_top_Å": "O 1.96, O 2.00, O 2.02, O 2.06, O 2.35, O 2.84", "next_site_eV": 1.23, "neighbours_there_Å": "O 1.92, O 1.98, O 2.06, O 2.11, O 2.14, O 2.84", "guest_moves_Å": 1.5, "film's_largest_move_Å": 0.8}, {"top_eV": 2.04, "neighbours_at_the_top_Å": "O 1.97, O 2.05, O 2.05, O 2.13, O 2.24, O 2.56, Al 3.33", "next_site_eV": 1.53, "neighbours_there_Å": "O 1.90, O 1.91, O 2.06, O 2.15, O 2.54, O 2.82", "guest_moves_Å": 1.9, "film's_largest_move_Å": 1.2, "lesser_sites_passed": 2}, {"top_eV": 2.26, "neighbours_at_the_top_Å": "O 1.82, O 1.85, O 1.96, O 2.52, O 2.70", "next_site_eV": 1.86, "neighbours_there_Å": "O 1.81, O 1.91, O 1.92, O 2.12, O 2.34, Zr 2.86", "guest_moves_Å": 1.5, "film's_largest_move_Å": 0.3, "lesser_sites_passed": 1}], "film's_bonds_changed_at_the_end": {"broken": {"Al–O": 9, "Zr–O": 10}, "made": {"Al–O": 13, "Zr–O": 10}}, "lasting_change_in_the_film_eV": 0.76}}, "cell 2": {"search": "22 paths that a learned potential proposed, 1308 pulls and 37 bands met 567 sites and 138 converged saddles, in 55,308 force calls, of which the last 8,246 gained little or nothing. It had gone on from a lower site that was found after it first ended.", "barrier_eV": {"r²SCAN": 3.63, "r²SCAN+rVV10": 3.64, "PBEsol": 3.64, "HSE06": 3.61, "DD-PBE0": 3.62}, "r²SCAN": {"lowest_site": {"film's_bonds_changed": {"broken": {"Al–O": 3, "Zr–O": 11}, "made": {"Al–O": 3, "Zr–O": 8}}, "neighbours_Å": "O 2.02, O 2.07, O 2.11, O 2.13, O 2.16, O 2.23, O 2.25", "guest's_Bader_charge_e": 2.03, "cell's_moment_μB": 1.0, "guest's_Hirshfeld_moment_μB": 0.8, "lowest_empty_level": {"over_the_film's_valence_edge_eV": 3.68, "share_on_the_guest": 0.69}, "film's_strain_energy_eV": 8.83, "atoms_within_3.6_Å_of_the_guest_xyz": "O 1.18 0.83 -1.41; O -0.31 -1.62 1.25; O -1.37 0.02 -1.61; O 1.36 0.33 1.61; O -1.95 0.29 0.88; O 1.73 -1.36 -0.41; O -0.71 2.13 -0.12; Al -2.31 1.33 -0.75; Zr -1.24 2.03 1.99; Zr 0.83 -3.10 0.40; Zr 2.09 -0.73 -2.38; Zr 0.58 -1.13 3.11; Al -1.08 -0.66 -3.18; O 0.39 -1.69 -3.04; O -0.77 -3.35 -0.80; Zr 3.32 -0.81 0.91"}, "highest_top": {"distance_from_the_lowest_site_Å": 8.9, "film's_bonds_changed_since_then": {"broken": {"Al–O": 5, "Zr–O": 6}, "made": {"Al–O": 5, "Zr–O": 8}}, "neighbours_Å": "O 2.03, O 2.03, O 2.19, O 2.33, Al 2.35, O 2.40, O 2.41", "guest's_Bader_charge_e": 1.57, "cell's_moment_μB": 1.0, "guest's_Hirshfeld_moment_μB": 1.42, "film's_strain_energy_eV": 3.7, "atoms_within_3.6_Å_of_the_guest_xyz": "O 1.77 -0.93 0.32; O -0.70 -0.98 -1.64; O -1.73 -0.65 1.17; O -2.00 1.09 -0.47; Al -1.47 1.17 1.42; O 0.03 0.62 2.31; O 0.85 1.81 -1.35; O -0.52 2.67 0.86; Zr 0.19 0.50 -2.89; O -0.04 -2.87 0.85; Zr -2.85 -0.83 -0.67; Al 2.86 -0.72 -1.07; Zr 2.21 0.14 2.31; Zr -0.26 -3.00 -1.23; O 1.92 -0.81 -2.55; Al 1.71 -2.73 1.03; O 2.36 1.99 1.73; O 3.36 0.94 -0.88"}, "hops": [{"top_eV": 1.25, "neighbours_at_the_top_Å": "O 1.99, O 2.11, O 2.14, O 2.16, O 2.24, O 2.38", "next_site_eV": 0.94, "neighbours_there_Å": "O 1.93, O 2.02, O 2.12, O 2.17, O 2.19, O 2.62", "guest_moves_Å": 0.3, "film's_largest_move_Å": 1.4, "lesser_sites_passed": 3}, {"top_eV": 2.98, "neighbours_at_the_top_Å": "O 1.95, O 2.01, O 2.10, O 2.17, O 2.24, O 2.38, Zr 2.67", "next_site_eV": 1.99, "neighbours_there_Å": "O 2.02, O 2.04, O 2.10, O 2.12, O 2.14, O 2.19, Zr 2.62", "guest_moves_Å": 2.0, "film's_largest_move_Å": 2.5, "lesser_sites_passed": 2}, {"top_eV": 2.49, "top_is": "a site with next to no barrier beside it", "neighbours_at_the_top_Å": "O 1.99, O 2.00, O 2.01, O 2.03, O 2.23", "next_site_eV": 2.25, "neighbours_there_Å": "O 2.05, O 2.07, O 2.10, O 2.16, O 2.23, O 2.27", "guest_moves_Å": 1.8, "film's_largest_move_Å": 1.0, "lesser_sites_passed": 3}, {"top_eV": 2.87, "neighbours_at_the_top_Å": "O 2.11, O 2.14, O 2.14, O 2.19, O 2.21, O 2.69, O 2.74, O 2.79", "next_site_eV": 2.51, "neighbours_there_Å": "O 2.14, O 2.22, O 2.22, O 2.22, O 2.25, O 2.30, O 2.37, Al 2.54", "guest_moves_Å": 1.0, "film's_largest_move_Å": 1.0, "lesser_sites_passed": 1}, {"top_eV": 3.6, "neighbours_at_the_top_Å": "O 1.92, O 2.01, O 2.02, O 2.22, O 2.72", "next_site_eV": 1.71, "neighbours_there_Å": "O 2.06, O 2.06, O 2.07, O 2.08, O 2.09, O 2.39", "guest_moves_Å": 3.5, "film's_largest_move_Å": 0.8, "lesser_sites_passed": 4}, {"top_eV": 3.63, "neighbours_at_the_top_Å": "O 2.03, O 2.03, O 2.19, O 2.33, Al 2.35, O 2.40, O 2.41", "next_site_eV": 1.9, "neighbours_there_Å": "O 1.86, O 1.96, O 2.10, O 2.13, O 2.15", "guest_moves_Å": 5.4, "film's_largest_move_Å": 0.8, "lesser_sites_passed": 2}], "film's_bonds_changed_at_the_end": {"broken": {"Al–O": 4, "Zr–O": 5}, "made": {"Al–O": 6, "Zr–O": 9}}, "lasting_change_in_the_film_eV": -0.82}}}, "doubts": ["Some of these results are doubtful; see the notes after them."], "notes_on_the_results": {"doubts": ["In cell 1 the guest leaves the film damaged, so a lower way probably exists, which may be a collective one.", "At the lowest site in cell 2, in r²SCAN, r²SCAN+rVV10, PBEsol, HSE06 and DD-PBE0, an electron lies in the film, away from the guest.", "At the highest top in cell 2, in r²SCAN, r²SCAN+rVV10, PBEsol, HSE06 and DD-PBE0, an electron lies in the film, away from the guest."]}, "run_times": ["further relaxations at one charge, in r²SCAN at the searches' cutoff, in our DFT code, 2 runs (111 atoms): 149 to 164 s each on one H100.", "a stretch of the search for hops, in r²SCAN at the searches' cutoff, in our DFT code, 9 runs (111 atoms): 918 to 3,815 s each on one H100.", "searches for saddles and their ends with a learned potential, and not DFT, 6 runs (111 atoms): 589 to 787 s each on one shared H100.", "saddles from proposed paths, in r²SCAN at the searches' cutoff, in our DFT code, 3 runs (111 atoms): 212 to 602 s each on one H100.", "bands that could complete a lower chain, in r²SCAN at the searches' cutoff, in our DFT code, 4 runs (111 atoms): 65 to 123 s each on one H100.", "single points in r²SCAN, with the search for lower states, in our DFT code, 9 runs (110 to 111 atoms): 127 to 1,247 s each on 8 vCPUs (AMD EPYC 9755).", "single points in r²SCAN, then r²SCAN+rVV10, then PBEsol, with the search for lower states, in our DFT code, 5 runs (111 atoms): 192 to 589 s each on 8 vCPUs (AMD EPYC 9755).", "single points in HSE06, then DD-PBE0, with the search for lower states, in our DFT code, 5 runs (111 atoms): 38 to 69 s each on one H100.", "relaxations of the film with the guest taken out, in r²SCAN at the searches' cutoff, in our DFT code, 3 runs (110 atoms): 168 to 456 s each on 4 vCPUs (AMD EPYC 9755)."]}